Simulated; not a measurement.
{"formula": "YBiSiO5", "space_group": "Pbca", "property": "spin–orbit splittings at the band edges", "method": {"name": "r²SCAN with spin–orbit coupling", "program": "dft", "known_error": "In our tests on 11 semiconductors with no atom heavier than tellurium, r²SCAN's split-off energies were typically 5% under the measured ones (in Carrier and Wei, arXiv:cond-mat/0403409), while its gaps are usually too narrow, and its spin splittings have had only one test against measurement (Sakano et al., arXiv:1205.3005)."}, "notes": ["The bands, and so the gap, were made self-consistent with spin–orbit coupling, with no atom moved.", "The crystal has an inversion, which with time reversal keeps every level twofold, so no band's spins are split.", "Coordinates of k are in the reciprocal axes of the conventional cell.", "The remaining notes are on the crystal's structure and ground state.", "With spin–orbit coupling a gap in r²SCAN is usually too narrow, so it needn't be nearer the real one than the gap without."], "caution": "The crystal's structure or ground state is in some doubt; see the notes after the results.", "values": {"r²SCAN_gap_without_the_coupling_eV": 4.45, "r²SCAN_gap_with_the_coupling_eV": 4.04, "valence_top_at": "near k = (0.33, 0, 0)", "conduction_bottom_at": "Γ", "valence_spin_splitting_meV": 0, "valence_spin_splitting_coefficient_α_eV_Å": 0, "conduction_spin_splitting_meV": 0, "conduction_spin_splitting_coefficient_α_eV_Å": 0}, "structure": {"cell": {"a": 5.253, "b": 14.892, "c": 10.925}, "sites": [["Y", "8c", 0.0097, 0.0505, 0.1411], ["Bi", "8c", 0.0426, 0.7399, 0.1455], ["Si", "8c", 0.009, 0.0986, 0.5942], ["O", "8c", 0.0538, 0.1949, 0.6667], ["O", "8c", 0.1226, 0.5246, 0.817], ["O", "8c", 0.1806, 0.6229, 0.0208], ["O", "8c", 0.2092, 0.5685, 0.5436], ["O", "8c", 0.247, 0.1513, 0.2631]], "relaxed_in": "r²SCAN", "starting_structure": "a guess, made by putting other elements into another crystal's structure, and relaxing or resizing it with learned potentials"}, "ground_state": {"method": "r²SCAN", "program": "dft", "energy_above_hull_meV_per_atom": 0, "magnetic_order": "none"}, "notes_on_the_results": {"notes": ["Without the coupling, neither edge is a threefold level that lies clear of the other bands, so no split-off energy is given.", "The remaining notes are on the crystal's structure and ground state.", "The ground state's band edges weren't searched for again with spin–orbit coupling, so its gap with that may be too wide.", "Without spin–orbit coupling, a wide gap in r²SCAN of an oxide of Bi is typically within about 10% of the measured edge of absorption."]}, "run_times": {"this_property": ["r²SCAN+SOC single point with band energies (64 atoms, 16 k-points, with a search for the band edges over many further k-points): 1.8 min on 16 vCPUs (Intel Xeon)."]}}